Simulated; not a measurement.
{"formula": "Y3MgIr2", "space_group": "P4/mmm", "property": "optical response and colour of a metal", "method": {"name": "r²SCAN", "program": "dft", "known_error": "In our tests on 21 metals, its reflectance near 633 nm missed the measured one by 4 percentage points in the median, but by 19 to 28 in copper, TiN and AuAl₂, and in an earlier test by 38 in VN."}, "notes": ["The spectrum is that of independent particles, without local fields or spin–orbit coupling. The free electrons' damping isn't calculated, but taken as 0.1 eV. The transitions between bands are smeared by 0.1 eV, and their lifetimes, which would smooth peaks and dips, are left out.", "A reflectance is a flat surface's at normal incidence, and the colour is that of its mirror reflection in daylight. They and ε are means over polarisations. The film is free-standing and has that mean ε, and the sunlight is AM1.5G. The sphere is far smaller than the wavelength, and a value for a range is a mean over photon energy.", "The lowest plasmon is taken as the first energy at which ε₁ rises through zero with an ε₂ under 2, or under 5 if that zero is sharp. The strongest peak of energy loss can lie far higher. Over 8 eV ε₁ often grazes zero, so the plasmon can be many eV wide, and another zero could have counted. Its energy hasn't been tested against measurement."], "values": {"unscreened_plasma_energy_of_free_electrons_eV": 4.47, "least_unscreened_plasma_energy_over_polarisations_eV": 3.27, "polarisation_of_plasmon_and_onset": "across c", "lowest_plasmon_eV": 11.13, "interband_onset_eV": null, "reflectance_percent": {"450 nm": 40, "550 nm": 45, "633 nm": 49, "650 nm": 52}, "permittivity_at_633_nm": {"ε1": -3.4, "ε2": 9.9}, "interband_ε2": {"0.5 eV": 91, "0.75 eV": 39, "1 eV": 30, "1.25 eV": 21, "1.5 eV": 14, "2 eV": 9.6, "3 eV": 9.5, "5 eV": 10}, "plasmonic_quality_−ε1/ε2_at_633_nm": 0.34, "colour_CIELAB": {"L*": 72, "a*": 2, "b*": 6, "C*": 6}, "sunlight_absorbed_by_an_opaque_piece_percent": 40, "daylight_through_a_10_nm_film_percent": 40, "width_of_hyperbolic_range_eV": 0.0, "absorption_of_a_small_sphere_in_water_um2_per_um3": {"400 to 700 nm": 23, "700 to 1350 nm": 6.8}, "mean_interband_ε2_from_800_to_2500_nm": 33}, "structure": {"cell": {"a": 3.478, "c": 11.177}, "sites": [["Y", "1a", 0, 0, 0], ["Y", "2g", 0, 0, 0.2962], ["Mg", "1d", 0.5, 0.5, 0.5], ["Ir", "2h", 0.5, 0.5, 0.1554]], "relaxed_in": "r²SCAN", "starting_structure": "a calculated one from the Open Quantum Materials Database"}, "ground_state": {"method": "r²SCAN", "program": "dft", "energy_above_hull_meV_per_atom": 97, "magnetic_order": "none"}, "notes_on_the_results": {"notes": ["The free electrons' plasma energy is 4.47 eV (5.0 across c and 3.3 along c). The plasmon is given for light polarised across c, where the crystal conducts best. That polarisation's ε₁ first rises through zero at 2.09 eV, but with an ε₂ of 9.0 that is too damped to count as a plasmon. The lowest zero that is sharp, or has little loss, is the plasmon at 11.13 eV.", "Up to 8 eV, the mean ε₂ of the transitions between bands has a local peak of 13 at 4.6 eV. For light polarised across c, the ε₂ of the transitions between bands is already over 1 at 0.3 eV, the lowest energy that is looked at, so no onset is given. A clear window, in which it stays under 1 just above the plasmon, is looked for only where the plasmon lies under 5 eV.", "At 633 nm, by axis, ε is −1.7 + 8.6i across c and −6.7 + 12i along c. Depending on the polarisation, it reflects 44% across c and 59% along c, a contrast of 15 points.", "Between 0.5 and 5 eV, a small sphere of it in water absorbs with its most prominent peak at 3.57 eV, where its cross-section for each volume is 33 μm² per μm³ and ε is 1.1 + 8.2i for the polarisation that absorbs most. By 5 eV that cross-section has risen further, to 51. The sphere's plasmon needs ε₁ near −3.5 and a small ε₂.", "From 2.38 eV to 2.83 eV, ε₁ is negative for one polarisation and positive for another, and that is the widest of several such stretches. But to count as hyperbolic it has to be larger in size than ε₂ in both, and no such range is 0.05 eV wide. Within that stretch it comes nearest at 2.68 eV, where ε is 2.2 + 10i across c and −1.5 + 9.6i along c."]}, "run_times": {"this_property": ["r²SCAN single point with independent-particle optics (6 atoms, 486 k-points, 105 bands, k·p interpolation between the k-points): 83 s on 4 vCPUs (Intel Xeon)."]}}